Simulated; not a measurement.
{"material": "amorphous Ga₀.₉Ti₀.₁O₁.₁₃N₀.₂₈ on Ge", "family": "amorphous insulators on silicon, germanium and other cubic channels", "design": {"channel": "Ge", "host": "Ga", "guest": "Ti", "share": 0.1, "nitrogen": 0.2}, "what": "one periodic stack of amorphous Ga₀.₉Ti₀.₁O₁.₁₃N₀.₂₈ and Ge(001), with two interfaces", "formula": "Ga57Ti6Ge88N21O82", "method": "A stack is periodic, with two abrupt interfaces on Ge(001), and has no native oxide, interlayer, hydrogen or fixed charge. The insulator has just enough extra anions to take the electrons of the faces' cut bonds. The insulator was melted and quenched between the faces by the learned potential PET-MAD, with every mass set to 25 u, under restraints that keep the channel whole, its back bonds free of anions, the anions apart and the film unpolarised. Then r²SCAN relaxed it for up to about eight steps at one k-point, with the channel's inner planes held, and lined up the two sides by the potentials at their atoms. The insulator's edges are medians over 6 cells of the glass alone, which PET-MAD quenched and r²SCAN relaxed. They are from PBE0 with 1/ε∞ of exact exchange, in one snapshot of PET-MAD's zero-point and 300 K vibrations. The channel's edges are HSE06's at r²SCAN's lattice, with the valence edge raised as spin–orbit coupling raises r²SCAN's. The code is our DFT code, but for the channel's lattice and spin–orbit shift and the glass's ε∞, which are VASP's.", "check_against_measurements": {"summary": "This method failed its check, against internal photoemission from one group on 12 channels and photoemission from seven groups on silicon. Between channels, a change in the insulator's conduction edge over the channel's valence edge was 0.68 eV off (root mean square), where 0.5 was allowed and predicting no change gives 0.70. A change of insulator was 0.69 eV off for electrons, against 0.64, and 0.87 for holes, against 0.92. Without silica, both were about twice as far off as predicting no change. Against internal photoemission, the conduction edges of insulators other than silica lay 0.5 eV too low on silicon, on average, and 0.5 eV too high on germanium. Barriers for holes were 0.7 eV too high on average, and Al₂O₃'s and HfO₂'s on silicon 0.9 to 2.3 eV too high. Nine of the alloy channels weren't compared, SiGe among them. The channel's gap, which the barrier for electrons subtracts, is unchecked, as are the density, the permittivity and the bonds.", "properties": {}}, "caveats": ["The potential feels no long-range field, and it sets where the ions near the interface end up, and so the interface's dipole. Melting eight pairs again in r²SCAN moved their mean barriers by up to 0.7 eV, and the standard errors leave that out.", "A stack has a gap if r²SCAN gives it over 0.3 eV at its one k-point. The others are averaged in, and the mean is unsound if they are the majority.", "By our own rule, a cell is partly crystallised if its cations' strongest Bragg peak is over half a perfect crystal's. Glassy ones have 0.15 to 0.4 of it, and some lie between.", "The hybrid's gaps of these glasses can miss those of real films by about 2 eV either way. Silica's is 9.9 eV against a measured 8.9 (Afanas'ev and Stesmans, 2000)."], "this_stack": {"electron_barrier_ev": 0.616, "hole_barrier_ev": 2.727, "r2scan_gap_at_one_k_point_ev": 0.813}, "mean_of_all_stacks": {"electron_barrier_ev": 0.515, "hole_barrier_ev": 2.828, "percent_with_a_gap": 90.0}, "partly_crystallised": false, "strongest_bragg_peak_of_the_cations": 0.294, "mean_atom_of_the_channel_faces": {"bonds_to_insulator_anions": 2.0, "bonds_to_insulator_cations": 0.188, "bonds_along_the_face": 0.0, "share_with_under_four_bonds": 0.0}, "largest_force_left_ev_angstrom": 0.11, "quench_ps": 14.7, "structure_from_learned_potential": {"lattice_angstrom": [[11.361, 0.0, 0.0], [0.0, 11.361, 0.0], [0.0, 0.0, 32.785]], "sites_fractional": [["Ge", 0.9895, 0.9726, 0.4263], ["Ge", 0.2953, 0.2531, 0.447], ["Ge", 0.0358, 0.5102, 0.4316], ["Ge", 0.2359, 0.7457, 0.4327], ["Ge", 0.5328, 0.0211, 0.4286], ["Ge", 0.7438, 0.2225, 0.4313], ["Ge", 0.4853, 0.473, 0.4374], ["Ge", 0.7722, 0.7485, 0.427], ["Ge", 0.146, 0.3565, 0.3955], ["Ge", 0.383, 0.1315, 0.3911], ["Ge", 0.131, 0.8703, 0.3844], ["Ge", 0.3815, 0.6233, 0.3941], ["Ge", 0.63, 0.3711, 0.3925], ["Ge", 0.8779, 0.1177, 0.3869], ["Ge", 0.6321, 0.8712, 0.3881], ["Ge", 0.8877, 0.6114, 0.387], ["Ge", 0.0061, 0.2523, 0.3487], ["Ge", 0.256, 0.0061, 0.3471], ["Ge", 0.0005, 0.7472, 0.3444], ["Ge", 0.2527, 0.4975, 0.3495], ["Ge", 0.5027, 0.2539, 0.3468], ["Ge", 0.7508, 0.9979, 0.3447], ["Ge", 0.4991, 0.7484, 0.348], ["Ge", 0.749, 0.4968, 0.3473], ["Ge", 0.125, 0.125, 0.3032], ["Ge", 0.375, 0.375, 0.3032], ["Ge", 0.125, 0.625, 0.3032], ["Ge", 0.375, 0.875, 0.3032], ["Ge", 0.625, 0.125, 0.3032], ["Ge", 0.875, 0.375, 0.3032], ["Ge", 0.625, 0.625, 0.3032], ["Ge", 0.875, 0.875, 0.3032], ["Ge", 0.0, 0.0, 0.2599], ["Ge", 0.25, 0.25, 0.2599], ["Ge", 0.0, 0.5, 0.2599], ["Ge", 0.25, 0.75, 0.2599], ["Ge", 0.5, 0.0, 0.2599], ["Ge", 0.75, 0.25, 0.2599], ["Ge", 0.5, 0.5, 0.2599], ["Ge", 0.75, 0.75, 0.2599], ["Ge", 0.125, 0.375, 0.2166], ["Ge", 0.375, 0.125, 0.2166], ["Ge", 0.125, 0.875, 0.2166], ["Ge", 0.375, 0.625, 0.2166], ["Ge", 0.625, 0.375, 0.2166], ["Ge", 0.875, 0.125, 0.2166], ["Ge", 0.625, 0.875, 0.2166], ["Ge", 0.875, 0.625, 0.2166], ["Ge", 0.0, 0.25, 0.1733], ["Ge", 0.25, 0.0, 0.1733], ["Ge", 0.0, 0.75, 0.1733], ["Ge", 0.25, 0.5, 0.1733], ["Ge", 0.5, 0.25, 0.1733], ["Ge", 0.75, 0.0, 0.1733], ["Ge", 0.5, 0.75, 0.1733], ["Ge", 0.75, 0.5, 0.1733], ["Ge", 0.125, 0.125, 0.1299], ["Ge", 0.375, 0.375, 0.1299], ["Ge", 0.125, 0.625, 0.1299], ["Ge", 0.375, 0.875, 0.1299], ["Ge", 0.625, 0.125, 0.1299], ["Ge", 0.875, 0.375, 0.1299], ["Ge", 0.625, 0.625, 0.1299], ["Ge", 0.875, 0.875, 0.1299], ["Ge", 0.99, 0.0064, 0.087], ["Ge", 0.2485, 0.2601, 0.0842], ["Ge", 0.999, 0.494, 0.0859], ["Ge", 0.2448, 0.7564, 0.0877], ["Ge", 0.5037, 0.0029, 0.0849], ["Ge", 0.7506, 0.2526, 0.0827], ["Ge", 0.4963, 0.5019, 0.0834], ["Ge", 0.7467, 0.7546, 0.0845], ["Ge", 0.1249, 0.3839, 0.0365], ["Ge", 0.3842, 0.14, 0.0435], ["Ge", 0.109, 0.8765, 0.0469], ["Ge", 0.3672, 0.6387, 0.0422], ["Ge", 0.622, 0.3776, 0.0383], ["Ge", 0.8767, 0.1223, 0.0369], ["Ge", 0.6319, 0.8882, 0.0374], ["Ge", 0.8702, 0.6181, 0.0458], ["Ge", 0.0436, 0.21, 0.9935], ["Ge", 0.2537, 0.9981, 0.0124], ["Ge", 0.9964, 0.7365, 0.0031], ["Ge", 0.2077, 0.5627, 0.9969], ["Ge", 0.5153, 0.2434, 0.9903], ["Ge", 0.7334, 0.0289, 0.986], ["Ge", 0.4682, 0.7908, 0.9997], ["Ge", 0.7395, 0.5164, 0.997], ["Ga", 0.7875, 0.9851, 0.5748], ["O", 0.7222, 0.1363, 0.5871], ["Ga", 0.4993, 0.0159, 0.8406], ["Ti", 0.5084, 0.956, 0.6766], ["O", 0.5931, 0.5989, 0.8757], ["N", 0.4773, 0.5674, 0.7972], ["O", 0.8726, 0.7476, 0.6846], ["O", 0.9312, 0.1301, 0.8703], ["Ga", 0.882, 0.7877, 0.5], ["Ga", 0.8956, 0.3722, 0.5043], ["Ga", 0.8873, 0.5048, 0.7855], ["Ga", 0.8501, 0.852, 0.9236], ["Ga", 0.5695, 0.5942, 0.604], ["Ga", 0.7936, 0.6054, 0.6996], ["Ga", 0.1421, 0.3663, 0.7898], ["O", 0.5385, 0.5375, 0.4871], ["O", 0.0941, 0.3434, 0.7312], ["Ga", 0.4265, 0.3686, 0.6073], ["Ga", 0.3216, 0.2004, 0.5406], ["Ga", 0.8591, 0.3376, 0.9261], ["N", 0.8558, 0.9011, 0.7588], ["O", 0.8894, 0.8563, 0.4452], ["Ga", 0.7964, 0.6968, 0.606], ["N", 0.1351, 0.9586, 0.8226], ["O", 0.1254, 0.6382, 0.448], ["O", 0.7474, 0.1444, 0.7388], ["O", 0.1473, 0.0921, 0.8841], ["O", 0.7401, 0.252, 0.9034], ["Ga", 0.0559, 0.238, 0.8835], ["Ti", 0.082, 0.6282, 0.6119], ["O", 0.8429, 0.5715, 0.837], ["O", 0.4713, 0.9521, 0.4709], ["Ga", 0.1445, 0.6321, 0.7975], ["Ga", 0.0061, 0.4035, 0.6799], ["O", 0.8247, 0.4633, 0.9563], ["Ga", 0.2626, 0.4968, 0.675], ["O", 0.4327, 0.7776, 0.7506], ["O", 0.2983, 0.4947, 0.9609], ["Ti", 0.593, 0.8278, 0.5843], ["N", 0.0514, 0.4958, 0.805], ["N", 0.3577, 0.3602, 0.5515], ["Ga", 0.9909, 0.522, 0.8605], ["O", 0.8247, 0.95, 0.8497], ["Ga", 0.8724, 0.0456, 0.7305], ["O", 0.0527, 0.7546, 0.7807], ["Ga", 0.3445, 0.7513, 0.6334], ["Ti", 0.9476, 0.7767, 0.7412], ["Ga", 0.2898, 0.7766, 0.5381], ["Ga", 0.8806, 0.2182, 0.6017], ["Ga", 0.3775, 0.4901, 0.7595], ["O", 0.015, 0.8114, 0.6107], ["O", 0.8802, 0.79, 0.9738], ["O", 0.0015, 0.8609, 0.9011], ["Ga", 0.6782, 0.5991, 0.5139], ["Ga", 0.3693, 0.8874, 0.9297], ["Ga", 0.7474, 0.9097, 0.8025], ["O", 0.6456, 0.9383, 0.5443], ["O", 0.1886, 0.2171, 0.579], ["Ga", 0.761, 0.8676, 0.6724], ["O", 0.7909, 0.3525, 0.6166], ["Ga", 0.2051, 0.3866, 0.5821], ["Ga", 0.6178, 0.6786, 0.9254], ["Ga", 0.1314, 0.9659, 0.7647], ["O", 0.3121, 0.3621, 0.7899], ["O", 0.3803, 0.0355, 0.9094], ["O", 0.7453, 0.7462, 0.8977], ["N", 0.6678, 0.6789, 0.5652], ["O", 0.0872, 0.639, 0.8735], ["O", 0.2164, 0.2852, 0.9136], ["O", 0.8715, 0.9918, 0.6755], ["Ga", 0.488, 0.4992, 0.8487], ["Ga", 0.1039, 0.5837, 0.5123], ["Ga", 0.5974, 0.7469, 0.7413], ["N", 0.7578, 0.7007, 0.4792], ["Ti", 0.3928, 0.4997, 0.5205], ["N", 0.1077, 0.6662, 0.9697], ["Ga", 0.1577, 0.1873, 0.634], ["O", 0.6038, 0.9966, 0.7947], ["Ga", 0.2548, 0.1268, 0.924], ["Ga", 0.4978, 0.977, 0.5236], ["Ga", 0.5634, 0.1261, 0.5996], ["N", 0.2809, 0.3946, 0.6321], ["O", 0.3553, 0.4836, 0.8794], ["O", 0.4603, 0.1118, 0.5531], ["O", 0.2588, 0.8355, 0.4773], ["O", 0.563, 0.4432, 0.621], ["O", 0.6333, 0.6104, 0.9746], ["O", 0.8261, 0.2643, 0.4732], ["O", 0.2694, 0.6194, 0.5145], ["O", 0.6357, 0.1224, 0.4507], ["N", 0.4726, 0.2949, 0.9388], ["O", 0.7186, 0.5904, 0.6424], ["Ga", 0.7192, 0.6701, 0.8469], ["O", 0.3552, 0.8937, 0.6618], ["Ga", 0.1513, 0.1915, 0.7271], ["O", 0.0526, 0.0127, 0.4723], ["O", 0.6484, 0.6092, 0.7229], ["O", 0.4714, 0.2249, 0.6307], ["O", 0.9683, 0.3817, 0.8858], ["O", 0.0246, 0.727, 0.5226], ["O", 0.4522, 0.569, 0.5633], ["O", 0.893, 0.9069, 0.5376], ["Ga", 0.0011, 0.9822, 0.861], ["O", 0.5572, 0.2454, 0.7707], ["O", 0.9355, 0.3208, 0.5578], ["O", 0.8535, 0.4526, 0.6892], ["O", 0.6643, 0.763, 0.8033], ["O", 0.2466, 0.8175, 0.9012], ["Ga", 0.441, 0.2693, 0.8086], ["N", 0.3733, 0.387, 0.4643], ["O", 0.5026, 0.7354, 0.6237], ["N", 0.0137, 0.47, 0.4844], ["O", 0.4363, 0.8421, 0.5504], ["N", 0.3469, 0.8934, 0.9858], ["O", 0.5534, 0.9765, 0.6221], ["O", 0.0115, 0.2676, 0.6441], ["O", 0.2673, 0.7166, 0.8193], ["O", 0.243, 0.594, 0.75], ["O", 0.1298, 0.019, 0.6386], ["Ga", 0.6986, 0.4185, 0.6571], ["O", 0.8808, 0.6282, 0.7496], ["Ga", 0.2319, 0.9864, 0.6822], ["O", 0.6064, 0.0973, 0.8722], ["O", 0.4959, 0.7797, 0.9423], ["N", 0.0948, 0.5383, 0.6579], ["Ga", 0.214, 0.1142, 0.8262], ["Ga", 0.5911, 0.0925, 0.749], ["Ga", 0.4105, 0.2371, 0.6871], ["O", 0.5275, 0.3377, 0.8508], ["N", 0.1723, 0.8703, 0.7198], ["O", 0.1218, 0.2503, 0.8281], ["O", 0.1145, 0.5164, 0.5681], ["O", 0.0283, 0.082, 0.7369], ["N", 0.7523, 0.8543, 0.6139], ["Ti", 0.3381, 0.3921, 0.9222], ["Ga", 0.0422, 0.8624, 0.5576], ["O", 0.1879, 0.9187, 0.5432], ["O", 0.9303, 0.0612, 0.5947], ["O", 0.1738, 0.1028, 0.9752], ["O", 0.4192, 0.8709, 0.839], ["O", 0.3171, 0.655, 0.6774], ["Ga", 0.7751, 0.0868, 0.8872], ["O", 0.6228, 0.1376, 0.9752], ["O", 0.8077, 0.3739, 0.7769], ["Ga", 0.2829, 0.7423, 0.7255], ["O", 0.9187, 0.5958, 0.5947], ["Ga", 0.4279, 0.725, 0.8055], ["O", 0.9825, 0.2376, 0.9447], ["Ga", 0.1088, 0.7354, 0.9165], ["Ga", 0.9827, 0.959, 0.6363], ["Ga", 0.2021, 0.9943, 0.4909], ["O", 0.3691, 0.4061, 0.7092], ["Ga", 0.2483, 0.856, 0.8466], ["O", 0.2313, 0.1085, 0.7674], ["Ga", 0.8537, 0.4528, 0.5789], ["N", 0.6276, 0.8756, 0.7054], ["N", 0.488, 0.0946, 0.7046], ["Ga", 0.5767, 0.2451, 0.8969], ["N", 0.2733, 0.1463, 0.4892], ["O", 0.7754, 0.4715, 0.5294], ["Ga", 0.6996, 0.3099, 0.7452], ["N", 0.252, 0.1617, 0.682], ["N", 0.7788, 0.9946, 0.9352], ["O", 0.6281, 0.3375, 0.6969], ["O", 0.3823, 0.1306, 0.83], ["O", 0.2346, 0.7192, 0.5937]]}, "structure_after_r2scan": {"lattice_angstrom": [[11.361, 0.0, 0.0], [0.0, 11.361, 0.0], [0.0, 0.0, 32.785]], "sites_fractional": [["Ge", 0.9853, 0.9726, 0.4271], ["Ge", 0.2893, 0.2523, 0.4468], ["Ge", 0.0294, 0.5108, 0.4323], ["Ge", 0.2291, 0.7435, 0.4336], ["Ge", 0.5299, 0.0202, 0.4284], ["Ge", 0.7371, 0.2219, 0.4323], ["Ge", 0.4791, 0.4709, 0.438], ["Ge", 0.7684, 0.7502, 0.4274], ["Ge", 0.1411, 0.3593, 0.3962], ["Ge", 0.3816, 0.1317, 0.3917], ["Ge", 0.1279, 0.8711, 0.3853], ["Ge", 0.3787, 0.6233, 0.3955], ["Ge", 0.6264, 0.3715, 0.3933], ["Ge", 0.875, 0.1196, 0.3884], ["Ge", 0.6299, 0.8717, 0.3883], ["Ge", 0.8838, 0.6136, 0.3878], ["Ge", 0.0047, 0.252, 0.3484], ["Ge", 0.255, 0.0054, 0.347], ["Ge", 0.9993, 0.7467, 0.3444], ["Ge", 0.2515, 0.4971, 0.3495], ["Ge", 0.5018, 0.2531, 0.3465], ["Ge", 0.7509, 0.9979, 0.3448], ["Ge", 0.4976, 0.7473, 0.3478], ["Ge", 0.7479, 0.4964, 0.347], ["Ge", 0.125, 0.125, 0.3032], ["Ge", 0.375, 0.375, 0.3032], ["Ge", 0.125, 0.625, 0.3032], ["Ge", 0.375, 0.875, 0.3032], ["Ge", 0.625, 0.125, 0.3032], ["Ge", 0.875, 0.375, 0.3032], ["Ge", 0.625, 0.625, 0.3032], ["Ge", 0.875, 0.875, 0.3032], ["Ge", 0.0, 0.0, 0.2599], ["Ge", 0.25, 0.25, 0.2599], ["Ge", 0.0, 0.5, 0.2599], ["Ge", 0.25, 0.75, 0.2599], ["Ge", 0.5, 0.0, 0.2599], ["Ge", 0.75, 0.25, 0.2599], ["Ge", 0.5, 0.5, 0.2599], ["Ge", 0.75, 0.75, 0.2599], ["Ge", 0.125, 0.375, 0.2166], ["Ge", 0.375, 0.125, 0.2166], ["Ge", 0.125, 0.875, 0.2166], ["Ge", 0.375, 0.625, 0.2166], ["Ge", 0.625, 0.375, 0.2166], ["Ge", 0.875, 0.125, 0.2166], ["Ge", 0.625, 0.875, 0.2166], ["Ge", 0.875, 0.625, 0.2166], ["Ge", 0.0, 0.25, 0.1733], ["Ge", 0.25, 0.0, 0.1733], ["Ge", 0.0, 0.75, 0.1733], ["Ge", 0.25, 0.5, 0.1733], ["Ge", 0.5, 0.25, 0.1733], ["Ge", 0.75, 0.0, 0.1733], ["Ge", 0.5, 0.75, 0.1733], ["Ge", 0.75, 0.5, 0.1733], ["Ge", 0.125, 0.125, 0.1299], ["Ge", 0.375, 0.375, 0.1299], ["Ge", 0.125, 0.625, 0.1299], ["Ge", 0.375, 0.875, 0.1299], ["Ge", 0.625, 0.125, 0.1299], ["Ge", 0.875, 0.375, 0.1299], ["Ge", 0.625, 0.625, 0.1299], ["Ge", 0.875, 0.875, 0.1299], ["Ge", 0.9916, 0.004, 0.088], ["Ge", 0.2481, 0.2594, 0.0851], ["Ge", 0.9983, 0.4919, 0.0872], ["Ge", 0.2461, 0.7551, 0.0882], ["Ge", 0.5029, 0.0023, 0.0856], ["Ge", 0.7522, 0.2504, 0.0838], ["Ge", 0.4951, 0.5024, 0.0845], ["Ge", 0.7465, 0.7531, 0.0852], ["Ge", 0.1206, 0.3797, 0.0378], ["Ge", 0.3804, 0.137, 0.0444], ["Ge", 0.1099, 0.8741, 0.0478], ["Ge", 0.3641, 0.6342, 0.0425], ["Ge", 0.619, 0.3734, 0.0411], ["Ge", 0.8754, 0.1164, 0.0381], ["Ge", 0.6271, 0.8826, 0.0382], ["Ge", 0.8705, 0.6157, 0.0472], ["Ge", 0.0408, 0.2048, 0.9944], ["Ge", 0.25, 0.9969, 0.0133], ["Ge", 0.9982, 0.7333, 0.0058], ["Ge", 0.2031, 0.5544, 0.9995], ["Ge", 0.5125, 0.2395, 0.9938], ["Ge", 0.7286, 0.0232, 0.9896], ["Ge", 0.4587, 0.7898, 0.0017], ["Ge", 0.7384, 0.509, 0.0009], ["Ga", 0.7781, 0.9848, 0.5754], ["O", 0.7129, 0.1375, 0.5869], ["Ga", 0.4754, 0.0122, 0.8469], ["Ti", 0.4943, 0.9641, 0.6734], ["O", 0.5869, 0.5786, 0.8826], ["N", 0.4612, 0.5597, 0.8013], ["O", 0.8487, 0.7414, 0.6897], ["O", 0.9189, 0.1179, 0.8726], ["Ga", 0.8772, 0.7906, 0.5006], ["Ga", 0.8869, 0.3729, 0.5049], ["Ga", 0.8655, 0.4952, 0.7894], ["Ga", 0.8401, 0.8441, 0.9278], ["Ga", 0.5588, 0.5917, 0.6032], ["Ga", 0.7714, 0.5962, 0.7003], ["Ga", 0.1234, 0.3591, 0.7907], ["O", 0.5317, 0.5361, 0.4877], ["O", 0.0763, 0.3349, 0.7331], ["Ga", 0.4143, 0.3659, 0.6082], ["Ga", 0.3096, 0.2018, 0.5408], ["Ga", 0.8511, 0.3304, 0.9277], ["N", 0.8219, 0.895, 0.7649], ["O", 0.885, 0.8565, 0.4461], ["Ga", 0.7852, 0.6949, 0.6046], ["N", 0.1162, 0.947, 0.8237], ["O", 0.1169, 0.6392, 0.4501], ["O", 0.7259, 0.1356, 0.7418], ["O", 0.1369, 0.084, 0.8851], ["O", 0.7314, 0.2444, 0.9058], ["Ga", 0.0426, 0.227, 0.8845], ["Ti", 0.0727, 0.6274, 0.6134], ["O", 0.8307, 0.5625, 0.8416], ["O", 0.4649, 0.9513, 0.4706], ["Ga", 0.1294, 0.6271, 0.7943], ["Ga", 0.9963, 0.4046, 0.6811], ["O", 0.8187, 0.4539, 0.9593], ["Ga", 0.2549, 0.4992, 0.6771], ["O", 0.4205, 0.7668, 0.7512], ["O", 0.2924, 0.4684, 0.9675], ["Ti", 0.5806, 0.8269, 0.5827], ["N", 0.034, 0.4922, 0.8048], ["N", 0.3448, 0.3604, 0.5529], ["Ga", 0.9816, 0.5143, 0.8616], ["O", 0.8051, 0.9393, 0.8538], ["Ga", 0.8513, 0.0354, 0.7352], ["O", 0.0368, 0.7446, 0.7724], ["Ga", 0.3339, 0.7516, 0.6335], ["Ti", 0.9001, 0.7635, 0.7463], ["Ga", 0.2798, 0.7767, 0.5378], ["Ga", 0.8693, 0.2186, 0.6018], ["Ga", 0.364, 0.4845, 0.7625], ["O", 0.0051, 0.8113, 0.6133], ["O", 0.8816, 0.7945, 0.9788], ["O", 0.9888, 0.8495, 0.9027], ["Ga", 0.6706, 0.5999, 0.5132], ["Ga", 0.3589, 0.8739, 0.9297], ["Ga", 0.7137, 0.8992, 0.8086], ["O", 0.636, 0.938, 0.5443], ["O", 0.179, 0.217, 0.5812], ["Ga", 0.747, 0.8646, 0.6708], ["O", 0.7822, 0.3526, 0.6182], ["Ga", 0.1944, 0.3871, 0.5839], ["Ga", 0.6073, 0.6635, 0.9311], ["Ga", 0.1169, 0.9544, 0.7655], ["O", 0.2937, 0.3588, 0.7925], ["O", 0.3728, 0.0227, 0.9086], ["O", 0.7388, 0.73, 0.9058], ["N", 0.6568, 0.6782, 0.5651], ["O", 0.0787, 0.6302, 0.8745], ["O", 0.2139, 0.2764, 0.9134], ["O", 0.8597, 0.9815, 0.6797], ["Ga", 0.4737, 0.4949, 0.8529], ["Ga", 0.0943, 0.5838, 0.5132], ["Ga", 0.5542, 0.7335, 0.7228], ["N", 0.7531, 0.7025, 0.48], ["Ti", 0.3829, 0.4977, 0.5201], ["N", 0.1045, 0.6582, 0.9713], ["Ga", 0.1449, 0.1862, 0.6356], ["O", 0.5767, 0.9922, 0.7985], ["Ga", 0.249, 0.1187, 0.9231], ["Ga", 0.4889, 0.9799, 0.5229], ["Ga", 0.5534, 0.1303, 0.5983], ["N", 0.2715, 0.3969, 0.634], ["O", 0.3458, 0.4909, 0.8864], ["O", 0.4499, 0.1131, 0.5531], ["O", 0.2509, 0.8337, 0.4788], ["O", 0.5504, 0.4418, 0.6219], ["O", 0.6282, 0.6039, 0.9812], ["O", 0.8121, 0.264, 0.476], ["O", 0.2602, 0.618, 0.5161], ["O", 0.6306, 0.1206, 0.452], ["N", 0.4676, 0.2871, 0.9422], ["O", 0.7081, 0.5882, 0.6423], ["Ga", 0.7081, 0.66, 0.8546], ["O", 0.3463, 0.8996, 0.6582], ["Ga", 0.1312, 0.1819, 0.7287], ["O", 0.0431, 0.0096, 0.4745], ["O", 0.6185, 0.5948, 0.7186], ["O", 0.4601, 0.2225, 0.6317], ["O", 0.9591, 0.3735, 0.8871], ["O", 0.016, 0.7266, 0.5255], ["O", 0.4432, 0.5666, 0.563], ["O", 0.8861, 0.9077, 0.5395], ["Ga", 0.9815, 0.9678, 0.8615], ["O", 0.537, 0.2438, 0.7733], ["O", 0.9253, 0.3201, 0.5589], ["O", 0.8435, 0.4512, 0.6924], ["O", 0.6319, 0.7575, 0.8183], ["O", 0.2349, 0.8073, 0.9012], ["Ga", 0.4205, 0.2646, 0.8116], ["N", 0.3674, 0.3859, 0.4661], ["O", 0.4921, 0.734, 0.623], ["N", 0.0064, 0.4687, 0.4855], ["O", 0.4273, 0.8434, 0.5503], ["N", 0.3391, 0.8901, 0.9859], ["O", 0.5477, 0.9802, 0.6206], ["O", 0.0014, 0.2696, 0.6455], ["O", 0.2547, 0.7151, 0.813], ["O", 0.2295, 0.5831, 0.7477], ["O", 0.1174, 0.0192, 0.6415], ["Ga", 0.6829, 0.4134, 0.657], ["O", 0.8295, 0.6234, 0.7574], ["Ga", 0.2271, 0.9879, 0.6834], ["O", 0.5928, 0.0912, 0.8753], ["O", 0.4845, 0.7665, 0.945], ["N", 0.0858, 0.5402, 0.66], ["Ga", 0.1941, 0.1049, 0.8273], ["Ga", 0.5676, 0.0888, 0.7532], ["Ga", 0.3956, 0.2377, 0.6891], ["O", 0.503, 0.3302, 0.8552], ["N", 0.1795, 0.8743, 0.7213], ["O", 0.1034, 0.2432, 0.8291], ["O", 0.1036, 0.5161, 0.5698], ["O", 0.009, 0.0695, 0.7398], ["N", 0.7431, 0.8522, 0.6134], ["Ti", 0.3332, 0.383, 0.9247], ["Ga", 0.0341, 0.8619, 0.56], ["O", 0.1793, 0.9183, 0.5448], ["O", 0.9173, 0.0612, 0.5988], ["O", 0.1702, 0.1005, 0.9759], ["O", 0.4034, 0.8629, 0.8413], ["O", 0.3154, 0.6573, 0.6789], ["Ga", 0.762, 0.0771, 0.89], ["O", 0.6235, 0.1368, 0.9809], ["O", 0.7851, 0.3649, 0.7808], ["Ga", 0.2684, 0.7373, 0.7277], ["O", 0.9098, 0.5944, 0.597], ["Ga", 0.4383, 0.7243, 0.8073], ["O", 0.9761, 0.2305, 0.9461], ["Ga", 0.0987, 0.7258, 0.9177], ["Ga", 0.9716, 0.9579, 0.6394], ["Ga", 0.1932, 0.9936, 0.4919], ["O", 0.3598, 0.4032, 0.7114], ["Ga", 0.2333, 0.8424, 0.8458], ["O", 0.2121, 0.103, 0.7693], ["Ga", 0.8453, 0.4526, 0.5799], ["N", 0.6065, 0.8705, 0.6997], ["N", 0.4727, 0.0936, 0.7065], ["Ga", 0.5681, 0.2398, 0.8994], ["N", 0.2649, 0.145, 0.4897], ["O", 0.768, 0.4738, 0.5306], ["Ga", 0.6818, 0.3013, 0.7472], ["N", 0.2382, 0.1623, 0.6841], ["N", 0.7682, 0.9868, 0.9385], ["O", 0.6184, 0.3318, 0.6978], ["O", 0.3616, 0.1255, 0.8325], ["O", 0.2232, 0.7181, 0.5947]]}, "definitions": "The barrier for holes is the channel's valence edge less the insulator's, and that for electrons is the insulator's conduction edge less the channel's. By our own rule, the glass's valence edge passes over one filled level for every 20 anions, which in oxides usually puts it 0.2 to 0.7 eV under the highest, and with nitrogen can put it further. Its conduction edge passes over up to as many empty levels that are spread over fewer than ten atoms.", "run_times": ["r²SCAN and HSE06 on the channel's crystal in our DFT code (8 atoms): 44 s on 16 vCPUs (Intel Xeon).", "melt, quench and vibrations of the glass with PET-MAD, 6 runs (123 atoms): 1,016 to 3,246 s each on 4 vCPUs (AMD EPYC, Intel Xeon).", "r²SCAN relaxation of the glass in our DFT code, 6 runs (123 atoms): 162 to 761 s each on 16 vCPUs (AMD EPYC, Intel Xeon).", "levels of the glass in our DFT code, once with HSE06 and twice with dielectric-dependent PBE0, 6 runs (123 atoms): 412 to 1,396 s each on 16 vCPUs (AMD EPYC, Intel Xeon).", "melt and quench of the insulator on the channel with PET-MAD, 10 runs (254 atoms): 1,051 to 1,537 s each on 16 vCPUs (AMD EPYC).", "r²SCAN relaxation of the stack in our DFT code, 10 runs (254 atoms): 310 to 582 s each on 16 vCPUs (AMD EPYC, Intel Xeon)."]}